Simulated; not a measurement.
{"formula": "K2Zn3O4", "space_group": "C2/c", "property": "refractive index and optical absorption", "method": {"name": "r²SCAN by independent particles, moved to HSE06's gap, without excitons, local fields, phonons or spin–orbit coupling", "program": "dft", "known_error": "In our tests on 54 crystals with direct gaps over 1.2 eV, it missed the refractive index measured below the gap by 3% on average, while Abbe numbers were about a quarter too high, and absorption near the edge was often only half the measured."}, "notes": ["The onsets share the error of HSE06's gap. In our tests on 31 oxides and halides of Zn, Cd, Ga, In, Ge, Sn or Sb, HSE06's gap was nearly always narrower than the measured one, by 0.55 eV on average.", "The remaining notes are on the crystal's structure and ground state.", "The gap of an oxide of Zn, Cd, In or tetravalent Sn in r²SCAN is often half the real one."], "structure": {"cell": {"a": 14.745, "b": 6.359, "c": 5.707, "beta": 102.75}, "sites": [["K", "8f", 0.1185, 0.1218, 0.4875], ["Zn", "4e", 0, 0.5188, 0.25], ["Zn", "8f", 0.1914, 0.3829, 0.0853], ["O", "8f", 0.0584, 0.3221, 0.0436], ["O", "8f", 0.2363, 0.376, 0.7833]], "relaxed_in": "r²SCAN", "starting_structure": "a calculated one from the Materials Project"}, "values": {"refractive_index_at_long_wavelengths": 1.81, "electronic_permittivity": 3.28, "refractive_index_at_589_nm": 1.86, "refractive_index_at_589_nm_by_polarisation": {"along b": 1.86, "along a": 1.86, "perpendicular to the ab plane": 1.87}, "birefringence_at_long_wavelengths": 0.014, "birefringence_at_589_nm": 0.014, "abbe_number": 18, "onset_of_direct_absorption_at_1_per_μm_eV": 3.14, "onset_above_band_gap_eV": 0.02, "onset_of_direct_absorption_at_10_per_μm_eV": 4.22, "direct_absorption_at_589_nm_per_μm": 0, "efficiency_of_an_ideal_solar_cell_0.5_μm_thick_by_direct_absorption_percent": 3.1}, "ground_state": {"method": "r²SCAN", "program": "dft", "energy_above_hull_meV_per_atom": 0, "magnetic_order": "none"}, "notes_on_the_results": {"notes": ["Every transition is moved up by 1.13 eV, which makes the least direct gap 3.12 eV, as in HSE06. That is also its band gap.", "The transition across r²SCAN's least direct gap, at Γ, is allowed: its Kane energy 2|p|²/m is 3.24 eV, as a mean over polarisations. That is summed over the 3 transitions within about 0.03 eV of the lowest.", "The polarisations' onsets lie close together: their spread, from where one reaches 1 per μm to where all do, is 0.04 eV.", "Up to 10 eV, the mean ε₂, smoothed, has a peak of 2.7 at 9.1 eV.", "Sunlight (AM1.5G) offers 1.3 mA/cm² above the band gap of 3.12 eV, of which a film 500 nm thick on a mirror, with no reflection at its front, absorbs 1.2. With only the radiative loss of a perfect absorber with that gap, a film's efficiency would be 3.1%."]}, "run_times": {"this_property": ["HSE06 single point with band energies (18 atoms, 48 k-points, bands at 4 k-points): 46 s on 16 vCPUs (AMD EPYC).", "r²SCAN single point with independent-particle optics, 2 runs (18 atoms, 60 k-points): 21 s (1 k-point for the optics, 27 empty bands) and 9.1 min (56 empty bands) on 4 vCPUs (AMD EPYC).", "Together these used 50 vCPU-minutes."]}}